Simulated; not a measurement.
{"formula": "RbYbHfF7", "space_group": "Cmcm", "property": "Bader charges", "method": {"name": "r²SCAN, with Bader's analysis of the density", "program": "our DFT code", "known_error": "In our tests on over 100 crystals, our DFT code's and VASP's mean charges of an element differed by 0.01 e in the median, and by about 0.3 e at most, in perchlorates, where our DFT code's match a calculation with all the electrons."}, "notes": ["A Bader charge is not an oxidation state: in a salt it's usually smaller, and in an alloy it also counts how the atoms share the space.", "Our own script averages the atoms' charges, and gives any maximum of the density on a bond between two like atoms of a non-metal or metalloid to those atoms.", "Electrons between the atoms, as in an electride, count as an atom's unless the density has a maximum there.", "The values leave out spin–orbit coupling.", "The remaining notes are on the crystal's structure and ground state.", "r²SCAN binds trivalent Yb too weakly, by about 0.6 eV for each Yb atom beyond its usual error, and divalent YbCl₂ by 0.4, in our tests against measurement."], "caution": "The crystal's structure or ground state is in some doubt; see the notes after the results.", "structure": {"cell": {"a": 6.958, "b": 11.151, "c": 8.57}, "sites": [["Rb", "4a", 0, 0, 0], ["Yb", "4c", 0, 0.3131, 0.25], ["Hf", "4c", 0, 0.6995, 0.25], ["F", "4c", 0, 0.5166, 0.25], ["F", "8f", 0, 0.2892, 0.5152], ["F", "8g", 0.1734, 0.8536, 0.25], ["F", "8g", 0.2114, 0.1467, 0.25]], "relaxed_in": "r²SCAN", "starting_structure": "a guess, made by putting other elements into another crystal's structure, and relaxing or resizing it with learned potentials"}, "values": {"mean_charges_e": {"Rb": 0.93, "Yb": 1.77, "Hf": 2.88, "F": -0.8}, "mean_basin_volumes_Å3": {"Rb": 27.2, "Yb": 14.6, "Hf": 9.6, "F": 15.9}}, "ground_state": {"method": "r²SCAN", "program": "our DFT code", "energy_above_hull_meV_per_atom": 2, "magnetic_order": "none"}, "notes_on_the_results": {"notes": ["The basins leave out 2% of the cell, where the density is under 0.001 electrons per bohr³.", "The remaining notes are on the crystal's structure and ground state.", "r²SCAN puts ytterbium's filled 4f states too high, which often closes a gap. In that functional the crystal's electrons nearly fill whole bands, so the real one may well be a semiconductor.", "Spin–orbit coupling takes the ground state's density of states at the Fermi level from 0.10 to 0.36 per eV per atom."]}, "run_times": {"this_property": ["Our DFT code, r²SCAN single point with Bader charges (20 atoms, 288 k-points): 35 s on 16 vCPUs (Intel Xeon)."]}}